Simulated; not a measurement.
{"formula": "Na2PuZr2Se6", "space_group": "C2/m", "property": "band gap", "method": {"name": "HSE06, without phonons or spin–orbit coupling", "program": "dft", "known_error": "In our tests HSE06 left no gap in two magnets that are measured to have one of about 1 eV or more."}, "notes": ["The calculation keeps the crystal's symmetry, so it could miss a gap that needs orbitals or charges to order, or atoms to pair.", "The remaining notes are on the crystal's structure and ground state.", "A partly filled 5f shell has several states in r²SCAN, and a calculation can end in one that is up to 0.1 eV per atom above the lowest, with another gap and another ranking of the magnetic orders. In our tests, r²SCAN's volumes for metals with moments on plutonium ran from 6% too small to 10% too large.", "The ground state's moments on plutonium are the spins alone, without the orbital moments that spin–orbit coupling brings. The real moments on plutonium, and their order, may be quite different, and in many such metals they vanish.", "DFT can miss strong correlation in the 5f bands of plutonium, so the real states at the Fermi level may be quite different.", "r²SCAN+rVV10 can give a metal moments that are too large, or that the real one lacks, and can choose the wrong order."], "caution": "The crystal's structure or ground state is in some doubt; see the notes after the results.", "structure": {"cell": {"a": 6.787, "b": 11.996, "c": 7.27, "beta": 108.07}, "sites": [["Na", "4g", 0, 0.1602, 0], ["Pu", "2c", 0, 0, 0.5], ["Zr", "4h", 0, 0.3335, 0.5], ["Se", "4i", 0.2807, 0, 0.27], ["Se", "8j", 0.2487, 0.177, 0.7283]], "relaxed_in": "r²SCAN+rVV10", "starting_structure": "a calculated one from the Alexandria database"}, "values": {"band_gap_eV": 0.0}, "ground_state": {"method": "r²SCAN+rVV10", "program": "dft", "energy_above_hull_meV_per_atom": 31, "band_gap_eV": 0.0, "band_gap_with_spin_orbit_eV": 0.0, "magnetic_order": "antiferromagnetic", "kind_of_order_is_decided_in_this_method": false}, "notes_on_the_results": {"notes": ["The remaining notes are on the crystal's structure and ground state.", "The magnetic order is undecided, since the lowest states are too close to rank with confidence."]}, "run_times": {"this_property": ["HSE06 single point with band energies, 2 runs (22 atoms, 30 k-points, bands at 11 k-points, spin-polarised): 41 min to 1.7 h each on 32 vCPUs.", "PBEsol+U single point, 3 runs (22 atoms, 9 k-points, spin-polarised): 30 to 42 s each on 4 vCPUs (Intel Xeon), summing to 1.8 min.", "PBEsol+U search for the lowest filling of the orbitals (22 atoms, 9 k-points, spin-polarised, light settings): 52 s on 4 vCPUs (Intel Xeon).", "Together these used 75 vCPU-hours."]}}